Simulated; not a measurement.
{"formula": "K2CeAcO4", "space_group": "P2/m", "property": "electric field gradients and quadrupole couplings", "method": {"name": "r²SCAN+U (U = 1 eV on Ce)", "program": "dft", "known_error": "In our tests on 74 crystals, none a known magnet or with a U, 83 quadrupole couplings lay typically 10% from the measured ones, but small ones can be far off, and in four salts with nearly degenerate d orbitals Fe's Mössbauer splittings were mostly 1.6 to 3 times too large."}, "notes": ["The gradients are for atoms at rest. Vzz is the tensor's principal value of largest size. A coupling is the size of eQVzz/h, for the isotope's tabulated quadrupole moment Q (Stone, IAEA, INDC(NDS)-0833, 2021). A site's number counts its element's sites in the structure's order.", "Spin–orbit coupling is left out, which can move the gradients at and beside Ce. In our tests it moved some heavy elements' by next to nothing, and Bi's in Bi₂Se₃ by over half.", "We haven't compared a gradient at Ac with measurement, so the known error doesn't cover it.", "The gradients are those of the magnetic state, whose order, uneven filling of the orbitals or slight distortion can give a site a gradient or an asymmetry that the structure's symmetry forbids. Where it makes a site's atoms differ, the largest is given. An NQR line leaves out the hyperfine field of that order, which would split it.", "The remaining notes are on the crystal's structure and ground state.", "In our tests on UO₂, CeO₂ and CeF₃, the gap in r²SCAN+U was about 1 to 3 eV too narrow (against the measured gaps in Chen and Kaltsoyannis, J. Phys. Chem. C 126, 11426, 2022; Lukens et al., Chemical Science, 2023; and Itoh et al., Journal of Luminescence, 2009).", "r²SCAN+U can choose the wrong magnetic order, or give one to a crystal that really has none."], "caution": "The crystal's structure or ground state is in some doubt; see the notes after the results.", "values": {"sites": {"K1": {"Vzz_1e21_V_per_m2": -2.2, "asymmetry": 0.41, "Vzz_axis": "at 41° to its shortest bond (to O)", "isotope": "39K", "quadrupole_coupling_size_MHz": 3.21, "highest_NQR_line_MHz": 1.65}, "K2": {"Vzz_1e21_V_per_m2": -1.51, "asymmetry": 0.26, "Vzz_axis": "at 42° to its shortest bond (to O)", "isotope": "39K", "quadrupole_coupling_size_MHz": 2.21, "highest_NQR_line_MHz": 1.12}, "Ce": {"Vzz_1e21_V_per_m2": null}, "Ac": {"Vzz_1e21_V_per_m2": 47.0, "asymmetry": 0.31}, "O1": {"Vzz_1e21_V_per_m2": -1.13, "asymmetry": 0.68, "isotope": "17O", "quadrupole_coupling_size_MHz": 0.697, "highest_NQR_line_MHz": 0.194}, "O2": {"Vzz_1e21_V_per_m2": 1.48, "asymmetry": 0.55, "isotope": "17O", "quadrupole_coupling_size_MHz": 0.915, "highest_NQR_line_MHz": 0.261}}}, "structure": {"cell": {"a": 6.513, "b": 3.756, "c": 6.608, "beta": 109.24}, "sites": [["K", "1a", 0, 0, 0], ["K", "1e", 0.5, 0.5, 0], ["Ce", "1f", 0, 0.5, 0.5], ["Ac", "1g", 0.5, 0, 0.5], ["O", "2m", 0.2228, 0, 0.6937], ["O", "2n", 0.2572, 0.5, 0.3041]], "relaxed_in": "r²SCAN+U (U = 1 eV on Ce)", "starting_structure": "a calculated one from the Alexandria database"}, "ground_state": {"method": "r²SCAN+U", "program": "dft", "energy_above_hull_meV_per_atom": 10, "magnetic_order": "antiferromagnetic", "kind_of_order_is_decided_in_this_method": false}, "notes_on_the_results": {"notes": ["In 10²¹ V/m², Vzz comes out as +14.8 (asymmetry 0.06) at Ce. That isn't given as a value, since the f shell may be partly filled, and this calculation can't be relied on for which of its orbitals are filled.", "The remaining notes are on the crystal's structure and ground state.", "The magnetic order is undecided, since the lowest states are too close to rank with confidence.", "The gap depends on the order: in r²SCAN+U and on the same k-points, another state, with a net moment of 1.0 μB per formula unit, has a gap that is 0.08 eV narrower.", "The electrons with a U may settle in several states, and this is the lowest that a search found in this cell."]}, "run_times": {"this_property": ["r²SCAN+U single point with electric field gradients (16 atoms, 120 k-points, spin-polarised): 63 s on 16 vCPUs (Intel Xeon)."]}}